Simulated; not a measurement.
{"formula": "CuBSeS", "space_group": "Cc", "property": "point defect", "of": {"defect": "N on S's site"}, "method": {"name": "r²SCAN supercell at one k-point, searched from several starting structures in PBEsol, corrected for its size, and set against HSE06's band edges", "program": "VASP 6.6.1, with our DFT code for the band edges and the permittivity, and pydefect 0.10.1 for the correction", "known_error": "Twenty-four acceptors' levels were 0.26 eV from measured ones on average, and mostly too deep; formation energies were 0.5 eV off for Schottky and Frenkel pairs, nearly all in halides, and a like calculation of neutral oxygen vacancies was 0.8 eV off."}, "notes": ["Charges from +1 to −1 were calculated, in a supercell of 64 atoms whose images lie 10.3 Å apart. There, at one mean-value k-point, away from Γ, VASP relaxed eight defect structures with PBEsol, and then, with r²SCAN, the best at each charge that the defect held. A relaxation stops, often at its first step in the second functional, once it is predicted to gain under 4 meV more in the first or 8 meV in the second, and that gain is counted. One that runs out of steps may have up to 50 meV left. The size correction (after Kumagai and Oba) uses a static permittivity of 9.3 to 9.8 by axis.", "N₂ is taken as no richer than at 1000 K and 1 bar, and all else is at 0 K.", "Only the nearest neighbours are listed, so longer bonds may be left out.", "The remaining notes are on the crystal's structure and ground state.", "r²SCAN puts Cu's and Ag's filled d levels too high, so such a compound's gap is typically 0.6 to 1.1 eV too narrow, and can close."], "caution": "Some of these results are doubtful; see the notes after them.", "structure": {"cell": {"a": 7.272, "b": 7.272, "c": 5.846, "beta": 127.08}, "sites": [["Cu", "4a", 0, 0.137, 0], ["B", "4a", 0.0228, 0.385, 0.5011], ["Se", "4a", 0.165, 0.1479, 0.7502], ["S", "4a", 0.1161, 0.4019, 0.2516]], "relaxed_in": "r²SCAN", "starting_structure": "a calculated one from the Open Quantum Materials Database"}, "values": {"host_band_gap_eV": 2.37, "stable_charges": [0, -1], "transition_levels": [{"charges": "0/-1", "above_valence_band_eV": 0.07, "below_conduction_band_eV": 2.31, "kind": "shallow acceptor"}], "formation_energy_with_fermi_level_at_valence_band_top_eV": {"0": 3.14, "-1": 3.2}, "formation_energy_with_fermi_level_in_mid_gap_eV": 2.02, "growth_for_these_energies": {"favours_the_defect": "most", "chemical_potentials_from_elements_at_0_K_eV": {"N": -2.38, "S": -0.58}, "in_equilibrium_with": ["the phases into which the crystal would decompose, in its place", "solid BS from our own calculations", "solid BN from the Materials Project"]}}, "ground_state": {"method": "r²SCAN", "program": "our DFT code", "energy_above_hull_meV_per_atom": 35, "magnetic_order": "none"}, "notes_on_the_results": {"notes": ["Aligned by the mean electrostatic potential, HSE06's valence-band top lies 0.62 eV below r²SCAN's, and its conduction-band bottom 0.09 eV above r²SCAN's, whose gap is 1.66 eV with the supercell's settings. Unless it is said below, a deep level stays put while those edges move, so its depth changes by that edge's shift.", "The level (0/−1) is shallow: no deeper state of its hole was found by a search that began in PBEsol, and a hydrogen-like model with a calculated band mass of 0.44 free-electron masses binds it by roughly 0.066 eV.", "At a charge of −1, it has 2 B at 1.47 Å and 2 Cu at 2.06 Å, where S had 2 B at 1.95 Å and 2 Cu at 2.26 Å, and lies 0.3 Å off the site.", "These energies put the crystal 35 meV per atom above its competing phases of other formulas, so it is taken as level with them, which narrows the chemical potentials' range or fixes them."]}, "run_times": {"this_property": ["Our DFT code, r²SCAN single point (8 atoms, 75 k-points): 12 s on 4 vCPUs (AMD EPYC).", "Our DFT code, HSE06 single point with band energies (8 atoms, 75 k-points, bands at 2 k-points): 49 s on 16 vCPUs (AMD EPYC).", "Our DFT code, r²SCAN single point with band energies (8 atoms, 150 k-points, bands at 4 k-points): 15 s on 4 vCPUs (AMD EPYC).", "Our DFT code, r²SCAN DFPT Γ-point phonons, permittivity and Born charges with their ground state (8 atoms, 120 k-points, further k-points of its own for the field's response): 44 s on 16 vCPUs (AMD EPYC).", "pydefect, finite-size charge corrections, 7 runs: 2 s each on 4 vCPUs, summing to 14 s.", "Its runs, timed or not, include those on the perfect crystal, and any on an element, but not those behind its hull of competing phases."]}}